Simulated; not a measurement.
{"series": "The resistivity of Hf in place of an atom in conductors for wiring", "what_changes": "the conductor, and the site in a compound", "about": "These values are gathered from the members' own records, and the series may have further members that aren't given here. A pair of members is compared in the methods that have both. The methods disagree on it if two put it in opposite orders, each by more than any stated margin, and it's otherwise too close to tell if one is within that margin. Signs are counted likewise. A percentage is null where the mean size is within the margin. Agreement between methods doesn't show that they're right.", "quantities": [{"quantity": "the added resistivity in the dilute limit, in µΩ·cm per at.%, as a mean over directions", "methods_and_checks": ["The cold residual resistivity of a lone relaxed defect, by plane-wave PAW DFT, with no spin–orbit coupling. This method passed its lab check on elemental metals. The main method differed from the measured residual resistivities of 67 solutes and vacancies, in 12 elemental metals, by 30% on average, where our limit for passing is 35%. The 6 vacancies were off by a factor of 1.6 on average (5 too high), and the 12 solutes in cobalt by a factor of 1.6 on average (11 too low). The worst was a magnetic solute, too low by a factor of 4.9 in r²SCAN, but within a quarter in three other functionals. The main method differed from 6 less certain values, among them Ru's only two, by a factor of 2.3 on average. We found no measurement for Rh, Ir or a compound."], "members": [{"member": "Cu: Hf on the Cu site", "r²SCAN": 10.4, "PBEsol": 10.6, "RPBE": 10.1, "LAK": 9.96}, {"member": "Al3Sc: Hf on the Al site", "note": "In r²SCAN it lies 0.2 eV above two separate defects, Hf on the Sc site and Sc on the Al site, so it's probably only metastable against parting into those.", "r²SCAN": 29.5, "PBEsol": 31.0, "RPBE": 30.3, "LAK": 27.5}, {"member": "Al3Sc: Hf on the Sc site", "r²SCAN": 1.3, "PBEsol": 1.27, "RPBE": 1.28, "LAK": 1.24}, {"member": "CoSi2: Hf off the middle of the Co site", "note": "The small cell's value is 28% higher, so the large one's may not have converged. In r²SCAN it's only metastable, since the same atoms are 0.51 eV lower as a pair: Hf on one of Si's sites, near Si on the Co site.", "r²SCAN": 20.3, "PBEsol": 19.6, "RPBE": 19.7, "LAK": 20.9}, {"member": "CoSi2: Hf on the Si site", "r²SCAN": 13.3, "PBEsol": 13.4, "RPBE": 12.5, "LAK": 12.8}, {"member": "CuAl2: Hf bound to a vacancy on the Cu site", "note": "A host atom has moved 0.73 Å from its site, so the name says only how the defect began, and the method is less reliable for it. Even the large cell's outer half moves by 0.03 Å (rms), where under 0.01 is usual, so the defect's resistivity and energy may depend on the cell. In r²SCAN it lies 1.6 eV above two separate defects, Hf on the Al site and Al on the Cu site, so it's probably only metastable against parting into those.", "r²SCAN": 15.2, "PBEsol": 14.0, "RPBE": 13.2, "LAK": 15.2}, {"member": "CuAl2: Hf on the Al site", "r²SCAN": 11.2, "PBEsol": 10.5, "RPBE": 9.84, "LAK": 11.0}, {"member": "Ir: Hf on the Ir site", "note": "Its r²SCAN energy of formation is about 0.3 eV lower than in the small cell, and so may not have converged. Spin–orbit coupling, which these values lack, raises the small cell's by 20%.", "r²SCAN": 3.08, "PBEsol": 2.97, "RPBE": 3.04, "LAK": 3.25}, {"member": "Mo: Hf on the Mo site", "r²SCAN": 1.05, "PBEsol": 0.978, "RPBE": 1.02, "LAK": 1.2}, {"member": "NiAl: Hf on the Al site", "r²SCAN": 6.36, "PBEsol": 6.57, "RPBE": 6.18, "LAK": 5.98}, {"member": "NiAl: Hf on the Ni site", "note": "In r²SCAN it lies 0.4 eV above two separate defects, Hf on the Al site and Al on the Ni site, so it's probably only metastable against parting into those.", "r²SCAN": 17.5, "PBEsol": 17.8, "RPBE": 17.3, "LAK": 17.0}, {"member": "NiSi: Hf on the Ni site", "r²SCAN": 43.3, "PBEsol": 43.4, "RPBE": 43.1, "LAK": 42.9}, {"member": "NiSi: Hf on the Si site", "r²SCAN": 18.5, "PBEsol": 18.3, "RPBE": 17.6, "LAK": 18.0}, {"member": "Rh: Hf on the Rh site", "note": "Its r²SCAN energy of formation is about 0.3 eV lower than in the small cell, and so may not have converged.", "r²SCAN": 2.7, "PBEsol": 2.66, "RPBE": 2.71, "LAK": 2.83}, {"member": "Ru: Hf on the Ru site", "r²SCAN": 4.48, "PBEsol": 4.44, "RPBE": 4.51, "LAK": 4.64}, {"member": "RuAl: Hf on the Al site", "r²SCAN": 3.62, "PBEsol": 3.65, "RPBE": 3.59, "LAK": 3.62}, {"member": "RuAl: Hf on the Ru site", "note": "The small cell's value is 19% lower, so the large one's may not have converged. Its r²SCAN energy of formation is about 0.3 eV lower than in the small cell, and so may not have converged. In r²SCAN it lies 0.6 eV above two separate defects, Hf on the Al site and Al on the Ru site, so it's probably only metastable against parting into those.", "r²SCAN": 9.42, "PBEsol": 9.68, "RPBE": 9.8, "LAK": 9.65}, {"member": "Ta: Hf on the Ta site", "r²SCAN": 0.864, "PBEsol": 0.775, "RPBE": 0.86, "LAK": 1.08}, {"member": "TiSi2: Hf on the Si site", "r²SCAN": 30.9, "PBEsol": 31.9, "RPBE": 30.9, "LAK": 29.3}, {"member": "TiSi2: Hf on the Ti site", "r²SCAN": 0.446, "PBEsol": 0.429, "RPBE": 0.467, "LAK": 0.481}, {"member": "Al: Hf on the Al site", "r²SCAN": 6.09, "PBEsol": 5.49, "RPBE": 5.28, "LAK": 6.17}, {"member": "Co: Hf on the Co site"}, {"member": "Nb: Hf on the Nb site", "r²SCAN": 1.01, "PBEsol": 0.924, "RPBE": 1.02, "LAK": 1.18}, {"member": "W: Hf on the W site", "note": "Spin–orbit coupling, which these values lack, raises the small cell's by 37%.", "r²SCAN": 1.93, "PBEsol": 1.59, "RPBE": 1.78, "LAK": 2.69}, {"member": "Ag: Hf on the Ag site", "r²SCAN": 11.1, "PBEsol": 11.5, "RPBE": 10.7, "LAK": 10.2}, {"member": "Au: Hf on the Au site", "r²SCAN": 9.85, "PBEsol": 10.2, "RPBE": 9.68, "LAK": 9.18}, {"member": "Ni: Hf on the Ni site"}, {"member": "Pd: Hf on the Pd site"}, {"member": "Pt: Hf on the Pt site"}, {"member": "V: Hf on the V site"}]}]}